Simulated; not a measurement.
{"formula": "Tl2CeP2S7", "space_group": "P2_1/c", "property": "refractive index and optical absorption", "method": {"name": "r²SCAN+rVV10 by independent particles, moved to HSE06's gap, without excitons, local fields, phonons or spin–orbit coupling", "program": "dft", "known_error": "We have no test on magnets, and in our tests on 54 other crystals with direct gaps over 1.2 eV, it missed the refractive index measured below the gap by 3% on average."}, "notes": ["Spin–orbit coupling, which is left out, splits a partly filled f shell, and may change the gap and this spectrum markedly.", "The onsets share the error of HSE06's gap. We have no test on such magnets, and in our tests on 44 magnetic insulators of 3d metals HSE06 missed the measured gap by 0.7 eV on average.", "Coordinates of k are in the reciprocal axes of the conventional cell.", "The remaining notes are on the crystal's structure and ground state.", "r²SCAN leaves the 4f electron of trivalent Ce at the Fermi level, which can make an insulator a metal. A partly filled 4f shell has several states in r²SCAN, and a calculation can end in one that is up to 0.1 eV per atom above the lowest.", "r²SCAN+rVV10 can choose the wrong magnetic order, or give one to a crystal that really has none."], "caution": "Some of these results are doubtful; see the notes after them.", "structure": {"cell": {"a": 9.219, "b": 6.714, "c": 20.46, "beta": 107.95}, "sites": [["Tl", "4e", 0.1782, 0.0152, 0.3145], ["Tl", "4e", 0.2465, 0.5153, 0.4907], ["Ce", "4e", 0.3373, 0.0277, 0.6514], ["P", "4e", 0.034, 0.0074, 0.453], ["P", "4e", 0.4312, 0.5121, 0.334], ["S", "4e", 0.0494, 0.2445, 0.6005], ["S", "4e", 0.0734, 0.7484, 0.0997], ["S", "4e", 0.2178, 0.0003, 0.7661], ["S", "4e", 0.2622, 0.0229, 0.4885], ["S", "4e", 0.4111, 0.0577, 0.2175], ["S", "4e", 0.4486, 0.7458, 0.3994], ["S", "4e", 0.4758, 0.2376, 0.8935]], "relaxed_in": "r²SCAN+rVV10", "starting_structure": "a measured one from the Crystallography Open Database"}, "values": {"refractive_index_at_long_wavelengths": 2.24, "electronic_permittivity": 5.0, "refractive_index_at_589_nm": 2.3, "refractive_index_at_589_nm_by_polarisation": {"at 17° from c": 2.24, "along b": 2.32, "at 35° from a": 2.35}, "birefringence_at_long_wavelengths": 0.103, "birefringence_at_589_nm": 0.113, "abbe_number": 26, "onset_of_direct_absorption_at_1_per_μm_eV": 3.18, "onset_above_band_gap_eV": 0.05, "onset_of_direct_absorption_at_10_per_μm_eV": 5.23, "direct_absorption_at_589_nm_per_μm": 0, "efficiency_of_an_ideal_solar_cell_0.5_μm_thick_by_direct_absorption_percent": 1.1}, "ground_state": {"method": "r²SCAN+rVV10", "program": "dft", "energy_above_hull_meV_per_atom": 0, "magnetic_order": "ferromagnetic", "kind_of_order_is_decided_in_this_method": false}, "notes_on_the_results": {"notes": ["Every transition is moved up by 2.21 eV, which makes the least direct gap 3.14 eV, as in HSE06. That is also its band gap, to within 0.02 eV.", "The transition across r²SCAN+rVV10's least direct gap, at the zone-boundary point k = (0.5, 0, 0), is forbidden or nearly so: its Kane energy 2|p|²/m is under 0.01 eV. The first transition at that point whose mean Kane energy is 1 eV or more lies 2.05 eV higher.", "Some polarisation reaches 1 per μm at 3.15 eV, but from 3.30 to 3.68 eV none does, and only at 3.84 eV do they all. The first polarisation lies at 45° from a and the last at 12° from c, 74° apart. In between, the strongest absorption falls back to 0.00 per μm, at 3.49 eV.", "Up to 10 eV, the mean ε₂, smoothed by 0.1 eV, has a peak of 11 at 7.6 eV.", "Sunlight (AM1.5G) offers 1.2 mA/cm² above the band gap of 3.13 eV, of which a film 500 nm thick on a mirror, with no reflection at its front, absorbs 0.4. With only the radiative loss of a perfect absorber with that gap, a film's efficiency would be 1.1%. That is as uncertain as the absorption near the edge.", "The shift exceeds the gap that it corrects, so the strength of the absorption near the edge is uncertain. Where that absorption is strong, the index is uncertain too, even at long wavelengths. In a magnet one shift for all transitions is crude, and those within an ion's own shell, which colour many such crystals, are missing. Local fields, which are strong in a molecule or a molecular ion, would lower the index most along its bonds, and can halve the birefringence. With Tl, spin–orbit coupling could lower the edge by anything from almost nothing to about 1.2 eV, and no value from this spectrum is corrected for that. If p, d or f levels of Tl form a band edge, spin–orbit coupling mixes them, which can brighten a weak or forbidden transition, though not one that parity forbids, and can shrink the spread between polarisations. r²SCAN+rVV10 misplaces the f levels of Ce, so the transitions from or to them are unreliable.", "A weaker band lies below the main absorption, and the onset at 1 per μm may be either's.", "The remaining notes are on the crystal's structure and ground state.", "Learned potentials relaxed some other structures of this formula and put them higher, and DFT didn't calculate them, so one may still be lower.", "The magnetic order is undecided, since the runs disagree on how the lowest states rank.", "Beside the open 4f shell of trivalent Ce, the gap in r²SCAN+rVV10 usually opens at the 4f levels, and one of this size was typically a third of HSE06's in our tests."]}, "run_times": {"this_property": ["HSE06 single point with band energies (48 atoms, 4 k-points, bands at 6 k-points, spin-polarised): 91 min on 32 vCPUs (AMD EPYC).", "r²SCAN+rVV10 single point with independent-particle optics, with its SCF unconverged, 4 runs (48 atoms, 32 k-points, spin-polarised): from 12 min (1 k-point for the optics, 119 empty bands) to 31 min (266 empty bands) on 16 vCPUs, summing to 94 min.", "r²SCAN+rVV10 single point with independent-particle optics, 2 runs (48 atoms, 32 k-points, spin-polarised): 17 min (1 k-point for the optics, 119 empty bands) and 83 min (266 empty bands, k·p interpolation between the k-points) on 32 vCPUs.", "Together these used 127 vCPU-hours."]}}